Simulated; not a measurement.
{"formula": "K2Zn(CN)4", "space_group": "Fd-3m", "property": "the elastic constants, and the bulk, shear and Young's moduli", "method": {"name": "small strains, starting from the crystal as relaxed in optB86b-vdW", "program": "VASP 6.6.1", "run_in": "optB86b-vdW", "as_run": ["VASP strained the relaxed crystal, in optB86b-vdW."], "in_general": "The cell is strained slightly along each independent direction, its atoms are relaxed, and the elastic constants are read from the stresses, in the ground state's own method and magnetic order. The moduli are Hill's means for a dense polycrystal at 0 K. They say how a perfect crystal gives at first, and nothing of when it yields or breaks. Our DFT code, VASP or ABINIT gives the forces and stresses, and our own scripts fit the constants to them. Outside our DFT code they also relax the atoms, and they correct VASP's stress for its cutoff."}, "notes": ["VASP strained the relaxed crystal, in optB86b-vdW."], "values": {"bulk_modulus_in_GPa": 19, "shear_modulus_in_GPa": 4, "Young's_modulus_in_GPa": 10}, "structure": {"origin_choice": 2, "cell": {"a": 12.477}, "sites": [["K", "16c", 0, 0, 0], ["Zn", "8b", 0.375, 0.375, 0.375], ["C", "32e", 0.2825, 0.2825, 0.2825], ["N", "32e", 0.2284, 0.2284, 0.2284]], "relaxed_in": "optB86b-vdW", "starting_structure": "a calculated one from the Materials Project"}, "notes_on_the_results": {"notes": ["Elastic constants in GPa (atoms relaxed under strains of about 1%): C₁₁ = 26.2, C₁₂ = 16.0, C₄₄ = 2.9.", "A polycrystal, by Hill's mean: bulk modulus 19.4 GPa, shear modulus 3.6 GPa, Young's modulus 10.3 GPa, Poisson's ratio 0.41."]}, "run_times": {"this_calculation": ["The learned potential PET-OMat, finite-difference Hessian to precondition DFT's relaxation, 3 runs (22 atoms): 11 to 14 s each on 4 vCPUs (AMD EPYC), summing to 39 s.", "VASP, optB86b-vdW relaxation in a fixed cell for the elastic constants, 3 runs (22 atoms, 4×4×4 k-mesh): from 77 s (1 step) to 16 min (5 steps) on 32 vCPUs (AMD EPYC), summing to 28 min.", "Together these used 15 vCPU-hours."]}}